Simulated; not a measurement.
{"formula": "C8H20Cu3N2O14P4", "space_group": "P-1", "property": "relaxed structure and formation energy", "method": {"name": "r²SCAN+rVV10", "program": "dft", "known_error": "On molecular and organic crystals with hydrogen in our tests, none with a Hubbard U, it put 14 formation energies 0.1 eV per atom below their measured enthalpies, and made volumes 5% too small, on average. Its competing phases and elements may have used any of our builds. Put on one zero, their energies agreed within 0.13 meV per atom in nine of ten, but about one magnetic run in fifty ended in another state."}, "notes": ["The hull is built from a list of measured and predicted phases of these elements, in the same method. Most of those were relaxed by a learned potential and then loosely by DFT, which in a few left the potential's cell as it was.", "In our tests the cohesive energies of 22 transition metals missed by 0.4 eV per atom on average, and a compound carries its elements' errors in proportion.", "The formation energy leaves out zero-point energy, which matters with so much hydrogen, and in our tests those of compounds rich in N–H bonds lay 0.06 to 0.19 eV per atom below their measured enthalpies.", "An organic compound can lie far above the hull and still keep, since its bonds change only over high barriers.", "The groups are judged by their atoms' distances, and leave out bonds to metals.", "A label such as H1 counts that element's sites, in the structure's order.", "The formation energy is relative to N₂ molecules, H₂ molecules, fcc Cu, graphite, black P (measured enthalpies usually start from red P or else from white P, which lies higher) and O₂ molecules.", "Our list of phases has no other structure of this formula, so none was compared.", "r²SCAN binds monovalent Cu in oxides too weakly against divalent Cu and the metal, by about 0.1 eV for each Cu atom in our test against measurement. So it makes Cu₂O unstable against CuO and Cu, though the real one is stable.", "Without a U, the gap in r²SCAN+rVV10 of a compound with moments on an open d shell can be several times too narrow.", "r²SCAN+rVV10 can choose the wrong magnetic order, or give one to a crystal that really has none."], "caution": "Some of these results are doubtful; see the notes after them.", "structure": {"cell": {"a": 6.958, "b": 8.062, "c": 9.111, "alpha": 112.83, "beta": 90.88, "gamma": 93.3}, "sites": [["N", "2i", 0.3491, 0.6151, 0.0722], ["H", "2i", 0.1697, 0.4236, 0.8889], ["H", "2i", 0.1924, 0.4357, 0.582], ["H", "2i", 0.2707, 0.7258, 0.0811], ["H", "2i", 0.2958, 0.572, 0.159], ["H", "2i", 0.3568, 0.5359, 0.8253], ["H", "2i", 0.4006, 0.2495, 0.965], ["H", "2i", 0.4333, 0.2219, 0.7636], ["H", "2i", 0.4808, 0.1776, 0.2142], ["H", "2i", 0.4662, 0.839, 0.6016], ["H", "2i", 0.5217, 0.3772, 0.3895], ["Cu", "1a", 0, 0, 0], ["Cu", "2i", 0.1467, 0.7667, 0.5001], ["C", "2i", 0.2473, 0.2333, 0.3789], ["C", "2i", 0.321, 0.4727, 0.9087], ["C", "2i", 0.4448, 0.3178, 0.8871], ["C", "2i", 0.4593, 0.2385, 0.3422], ["P", "2i", 0.1037, 0.3521, 0.2843], ["P", "2i", 0.1422, 1, 0.3042], ["O", "2i", 0.0719, 0.9893, 0.6626], ["O", "2i", 0.1011, 0.2495, 0.1041], ["O", "2i", 0.0964, 0.6405, 0.6443], ["O", "2i", 0.1739, 0.9221, 0.1228], ["O", "2i", 0.2018, 0.5413, 0.3257], ["O", "2i", 0.221, 0.3079, 0.5477], ["O", "2i", 0.2544, 0.8928, 0.3776]], "relaxed_in": "r²SCAN+rVV10", "before_relaxation": {"source": "a measured one from the Crystallography Open Database", "space_group": "P-1", "cell": {"a": 7.015, "b": 8.09, "c": 9.264, "alpha": 112.61, "beta": 90.82, "gamma": 92.82}, "sites": [["N", "2i", 0.3497, 0.614, 0.0739], ["H", "2i", 0.1961, 0.4418, 0.9097], ["H", "2i", 0.1996, 0.4084, 0.5757], ["H", "2i", 0.2736, 0.7115, 0.0807], ["H", "2i", 0.3095, 0.5712, 0.1375], ["H", "2i", 0.3433, 0.5237, 0.8444], ["H", "2i", 0.4157, 0.262, 0.9576], ["H", "2i", 0.4317, 0.245, 0.7957], ["H", "2i", 0.4572, 0.1714, 0.2267], ["H", "2i", 0.4878, 0.8556, 0.6249], ["H", "2i", 0.4913, 0.3387, 0.3747], ["Cu", "1a", 0, 0, 0], ["Cu", "2i", 0.1446, 0.7634, 0.4972], ["C", "2i", 0.2432, 0.2279, 0.3751], ["C", "2i", 0.3187, 0.4729, 0.9138], ["C", "2i", 0.446, 0.3201, 0.89], ["C", "2i", 0.4543, 0.2309, 0.3396], ["P", "2i", 0.1003, 0.3504, 0.2853], ["P", "2i", 0.1372, 0.9971, 0.3035], ["O", "2i", 0.0729, 0.9861, 0.6591], ["O", "2i", 0.0956, 0.2483, 0.1088], ["O", "2i", 0.0971, 0.6399, 0.6424], ["O", "2i", 0.1648, 0.9193, 0.1252], ["O", "2i", 0.1987, 0.537, 0.3257], ["O", "2i", 0.2152, 0.3016, 0.5425], ["O", "2i", 0.2469, 0.8881, 0.3737]]}}, "values": {"formation_energy_eV_per_atom": -0.862, "energy_above_hull_meV_per_atom": 164, "cohesive_energy_eV_per_atom": 4.48, "band_gap_eV": 1.8, "gap_is_direct": false, "least_direct_gap_eV": 1.81, "density_g_per_cm3": 2.41, "volume_Å3_per_atom": 9.21, "magnetic_order": "ferrimagnetic", "kind_of_order_is_decided_in_this_method": false, "net_moment_μB_per_formula_unit": 1.0, "covalent_groups_of_non_metals_per_formula_unit": {"C4H12N2": 1, "C2H4O7P2": 2}, "dimensions_of_bonding": 2, "is_polar": false, "nearest_neighbours_Å": {"H–O": 0.99, "N–H": 1.04, "H–C": 1.09, "C–O": 1.44, "P–O": 1.52, "Cu–O": 1.91}, "neighbours": {"N": "2 H at 1.04 and 1.05 Å (105° apart) and 2 C at 1.49 Å (C–N–C 112°)", "H1, H5, H6, H7, H8, H9 and H10": "1 C at 1.09 Å", "H2": "1 O at 0.99 Å, facing 1 O at 1.70 Å (O–H···O 168°)", "H3": "1 N at 1.05 Å, facing 1 O at 1.66 Å (N–H···O 170°)", "H4": "1 N at 1.04 Å, facing 1 O at 1.76 Å (N–H···O 170°)", "Cu1": "4 O (2 at 1.92 and 2 at 1.94 Å) [CuO₄ square]", "Cu2": "5 O (4 at 1.91 to 1.97 and 1 at 2.58 Å)", "C1": "1 O at 1.44 Å, 1 C at 1.52 Å (O–C–C 111°) and 2 P at 1.84 Å", "C2 and C3": "2 H at 1.09 Å (109° apart), 1 N at 1.49 Å and 1 C at 1.51 Å (N–C–C 110 to 111°)", "C4": "3 H at 1.09 Å and 1 C at 1.52 Å", "P1 and P2": "3 O at 1.52 to 1.55 Å and 1 C at 1.84 Å", "O1, O2, O3, O4, O5 and O7": "1 P at 1.52 to 1.55 Å and 1 Cu at 1.91 to 1.97 Å (P–O–Cu 115 to 128°)", "O6": "1 H at 0.99 Å, 1 C at 1.44 Å and 1 Cu at 2.58 Å (C–O–Cu 91°)"}, "lowest_mixture_of_other_formulas": [{"formula": "NH4(H3PO4)(H2PO4)", "space_group": "P2_1/c", "share_of_atoms": 0.392, "formation_energy_eV_per_atom": -1.438, "structure_is_from": "the Materials Project"}, {"formula": "CH5PO3", "space_group": "P2_1/c", "share_of_atoms": 0.196, "formation_energy_eV_per_atom": -1.091, "structure_is_from": "the Materials Project"}, {"formula": "(NH4)4P4O12", "space_group": "Cmce", "share_of_atoms": 0.176, "formation_energy_eV_per_atom": -1.334, "structure_is_from": "the Materials Project"}, {"formula": "C", "share_of_atoms": 0.128}, {"formula": "Cu", "share_of_atoms": 0.059}, {"formula": "CH4", "space_group": "I-43m", "share_of_atoms": 0.049, "formation_energy_eV_per_atom": -0.258, "structure_is_from": "the Materials Project"}], "energy_above_that_mixture_meV_per_atom": 164}, "measured": ["Measured at an unlisted temperature: a = 7.015 Å, b = 8.090 Å, c = 9.264 Å, α = 112.61°, β = 90.82° and γ = 92.82° (Inorganic Chemistry, 1999; COD 4322351). The relaxed volume is 3.0% smaller. In the measured cell, the relaxed fractional coordinates put every atom but H within 0.08 Å of its measured place, and every H within 0.35 Å. A measured place of H is often rough, above all where it was found with X-rays, which hardly see H and put it too near the atom that it is bonded to."], "notes_on_the_results": {"notes": ["DFT reaches this structure both by itself and after a learned potential has taken the relaxation's first steps. No distortion of lower symmetry was looked for, except any that an order of spins or orbitals brings, so the crystal may be unstable against one.", "Through its 4 O, Cu1 shares corners with 4 P. Through its 5 O, Cu2 shares corners with 4 P. Through its 3 O, each P shares corners with 3 Cu. That count leaves out N and C.", "The strongest bonds, judged by their lengths, form layers and separate C₄H₁₂N₂ groups, and the shortest contact between those is H–O at 1.66 Å. Between atoms other than H it is N–O at 2.70 Å.", "The magnetic order is undecided, since the lowest states are too close to rank with confidence.", "The band gap is indirect, from a point near k = (0.26, 0.28, −0.12) to the zone-boundary point k = (0.5, −0.5, 0). Both edges of the gap belong to the minority spin. The least direct gap within one spin lies at the zone-boundary point k = (0.5, −0.5, 0). Here k is in the reciprocal axes of the conventional cell."]}, "run_times": {"relaxation_and_ground_state": ["The learned potential PET-MAD, first guess at the structure, which DFT may not use (51 atoms): 31 s on 4 vCPUs (AMD EPYC).", "r²SCAN+rVV10 single point, 25 runs: from 10 s (51 atoms, 24 k-points, spin-polarised, light settings) to 37 s (102 atoms, 12 k-points, spin-polarised, light settings) on 16 vCPUs (AMD EPYC), summing to 7.7 min.", "r²SCAN+rVV10 relaxation, 5 runs (spin-polarised): from 41 s (51 atoms, 18 k-points, 9 steps) to 2.9 min (102 atoms, 48 k-points, 5 steps) on 16 vCPUs (AMD EPYC), summing to 7.1 min.", "r²SCAN+rVV10 single point with band energies, 3 runs (51 atoms, 96 k-points, spin-polarised): from 67 s (bands at 15 k-points) to 82 s (bands at 109 k-points) on 16 vCPUs (AMD EPYC), summing to 3.8 min.", "Together these used 5.0 vCPU-hours."]}}